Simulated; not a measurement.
{"formula": "BaSr3Pb2", "space_group": "Pmc2_1", "property": "spin–orbit splittings at the band edges", "method": {"name": "r²SCAN with spin–orbit coupling", "program": "dft", "known_error": "In our tests on 11 semiconductors with no atom heavier than tellurium, r²SCAN's split-off energies were typically 5% under the measured ones (in Carrier and Wei, arXiv:cond-mat/0403409), while its gaps are usually too narrow, and its spin splittings have had only one test against measurement (Sakano et al., arXiv:1205.3005)."}, "notes": ["The bands, and so the gap, were made self-consistent with spin–orbit coupling, with no atom moved.", "Coordinates of k are in the reciprocal axes of the conventional cell.", "The remaining notes are on the crystal's structure and ground state.", "The ground state's two gaps alone don't show whether spin–orbit coupling has inverted the bands.", "Without spin–orbit coupling, the gap in r²SCAN of a compound of Pb, Bi or Po can be far wider than the real one, as it is in PbTe and Bi₂Te₃.", "With spin–orbit coupling a gap in r²SCAN is usually too narrow, unless the bands are inverted, so it needn't be nearer the real one than the gap without."], "caution": "Some of these results are doubtful; see the notes after them.", "values": {"r²SCAN_gap_without_the_coupling_eV": 0.39, "r²SCAN_gap_with_the_coupling_eV": 0.22, "valence_top_at": "near k = (0.01, 0, 0)", "conduction_bottom_at": "Γ", "valence_spin_splitting_meV": 10, "valence_spin_splitting_coefficient_α_eV_Å": 0.42, "conduction_spin_splitting_meV": 0, "conduction_spin_splitting_coefficient_α_eV_Å": 0.23}, "structure": {"cell": {"a": 5.479, "b": 10.187, "c": 8.781}, "sites": [["Ba", "2a", 0, 0.0697, 0], ["Sr", "2a", 0, 0.3286, 0.3693], ["Sr", "2b", 0.5, 0.1781, 0.6703], ["Sr", "2b", 0.5, 0.4283, 0.0426], ["Pb", "2a", 0, 0.357, 0.7609], ["Pb", "2b", 0.5, 0.1474, 0.277]], "relaxed_in": "r²SCAN", "starting_structure": "a calculated one from the Alexandria database"}, "ground_state": {"method": "r²SCAN", "program": "dft", "energy_above_hull_meV_per_atom": 3, "magnetic_order": "none"}, "notes_on_the_results": {"notes": ["In so narrow a gap the coupling may have inverted the bands, which this calculation doesn't check.", "Without the coupling, neither edge is a threefold level that lies clear of the other bands, so no split-off energy is given.", "Spins at the valence edge: the band's two branches lie 10 meV apart. The edge lies 0.012 Å⁻¹ from Γ, where time reversal makes them meet, and 1.9 meV higher than the band there. Near Γ they part by 2αk, with a linear coefficient α of 0.42 eV Å along [1 0 0], 0.05 along [0 1 0], and next to nothing at right angles to both. The spins keep mostly to one axis, along [0 1 0]. Their component along it makes up 100% of their squared length, with each direction of k weighted by its splitting squared. Rashba's pattern makes up 46% of the spins' squared length, with the same weights.", "Spins at the conduction edge: the band's two branches lie within 1 meV of each other. Near Γ they part by 2αk, with a linear coefficient α of 0.23 eV Å along [1 0 0] and next to nothing across it. The spins keep mostly to one axis, along [0 1 0]. Their component along it makes up 97% of their squared length, with each direction of k weighted by its splitting squared. Rashba's pattern makes up 67% of the spins' squared length, with the same weights."]}, "run_times": {"this_property": ["r²SCAN+SOC single point with band energies (12 atoms, 45 k-points, with a search for the band edges over many further k-points): 81 s on 16 vCPUs (AMD EPYC)."]}}